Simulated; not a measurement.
{"formula": "CaRuO4", "space_group": "I4_1/amd", "property": "infrared spectrum", "method": {"name": "r²SCAN, from the harmonic vibrations at Γ and the Born charges, with those charges from Berry phases, and with the electronic permittivity in HSE06", "program": "dft", "known_error": "In our tests of r²SCAN on 200 measured infrared and Raman lines of 41 crystals, half of the frequencies were within 1.6% and nine in ten within 7%, soft ones worst, but no intensity was compared with a measurement; none of those tests was on a magnet."}, "notes": ["In our tests HSE06's electronic permittivity was 5% below the measured one in MnO, and 7 to 25% below PBEsol+U's in four oxides.", "By symmetry, the optical modes are 2A1g + 4B1g + B2g + 5Eg, seen in Raman spectra alone; 3A2u + 4Eu, seen in infrared spectra alone; and A1u + A2g + B1u + 2B2u, seen in neither.", "Only a few kinds of bond are examined in naming a mode's motion, so it may also stretch others.", "The lines are at their harmonic, transverse frequencies. Stability away from Γ wasn't calculated. Intensities are areas, averaged over directions and for a mole of the formula as it's written. A relative one has the largest as 100, and is null where symmetry forbids the line. Brackets give the direction of the field that is absorbed. Only the main shares of the kinetic energy are given.", "The remaining notes are on the crystal's structure and ground state.", "r²SCAN can choose the wrong magnetic order, or give one to a crystal that really has none."], "caution": "The crystal's structure or ground state is in some doubt; see the notes after the results.", "structure": {"origin_choice": 2, "cell": {"a": 7.367, "c": 6.514}, "sites": [["Ca", "4a", 0, 0.75, 0.125], ["Ru", "4b", 0, 0.25, 0.375], ["O", "16h", 0, 0.0651, 0.2021]], "relaxed_in": "r²SCAN", "starting_structure": "a calculated one from the Alexandria database"}, "values": {"infrared_active_lines": 7, "strongest_line_cm-1": 775, "its_intensity_km_per_mol": 1560, "total_intensity_km_per_mol": 3656, "highest_polar_longitudinal_frequency_cm-1": 884, "lines": [{"frequency_cm-1": 49, "symmetry": "B1u", "relative_intensity": null, "raman_active": false, "kinetic_energy": "O 100%", "motion": "turns RuO₄ groups"}, {"frequency_cm-1": 91, "symmetry": "Eg", "relative_intensity": null, "raman_active": true, "kinetic_energy": "Ru 53%, O 41%", "motion": "shifts RuO₄ groups"}, {"frequency_cm-1": 112, "symmetry": "Eg", "relative_intensity": null, "raman_active": true, "kinetic_energy": "O 68%, Ca 21%", "motion": "turns RuO₄ groups"}, {"frequency_cm-1": 121, "symmetry": "B1g", "relative_intensity": null, "raman_active": true, "kinetic_energy": "Ru 61%, Ca 23%, O 16%", "motion": "shifts RuO₄ groups"}, {"frequency_cm-1": 139, "symmetry": "A2u (∥ c)", "relative_intensity": 42, "raman_active": false, "kinetic_energy": "O 62%, Ca 36%"}, {"frequency_cm-1": 145, "symmetry": "A2g", "relative_intensity": null, "raman_active": false, "kinetic_energy": "O 100%", "motion": "turns RuO₄ groups"}, {"frequency_cm-1": 165, "symmetry": "Eu (⊥ c)", "relative_intensity": 1, "raman_active": false, "kinetic_energy": "O 50%, Ca 28%, Ru 23%"}, {"frequency_cm-1": 205, "symmetry": "Eu (⊥ c)", "relative_intensity": 20, "raman_active": false, "kinetic_energy": "O 82%", "motion": "bends RuO₄ groups"}, {"frequency_cm-1": 207, "symmetry": "B1g", "relative_intensity": null, "raman_active": true, "kinetic_energy": "Ca 72%, O 18%"}, {"frequency_cm-1": 209, "symmetry": "B2g", "relative_intensity": null, "raman_active": true, "kinetic_energy": "O 100%", "motion": "bends RuO₄ groups"}, {"frequency_cm-1": 225, "symmetry": "Eg", "relative_intensity": null, "raman_active": true, "kinetic_energy": "Ca 74%"}, {"frequency_cm-1": 236, "symmetry": "Eu (⊥ c)", "relative_intensity": 16, "raman_active": false, "kinetic_energy": "O 52%, Ca 43%"}, {"frequency_cm-1": 271, "symmetry": "A2u (∥ c)", "relative_intensity": 2, "raman_active": false, "kinetic_energy": "Ca 44%, Ru 31%, O 25%"}, {"frequency_cm-1": 274, "symmetry": "A1u", "relative_intensity": null, "raman_active": false, "kinetic_energy": "O 100%", "motion": "bends RuO₄ groups"}, {"frequency_cm-1": 282, "symmetry": "Eg", "relative_intensity": null, "raman_active": true, "kinetic_energy": "O 91%", "motion": "bends RuO₄ groups"}, {"frequency_cm-1": 284, "symmetry": "B1g", "relative_intensity": null, "raman_active": true, "kinetic_energy": "O 80%", "motion": "bends RuO₄ groups"}, {"frequency_cm-1": 306, "symmetry": "A1g", "relative_intensity": null, "raman_active": true, "kinetic_energy": "O 100%", "motion": "bends RuO₄ groups"}, {"frequency_cm-1": 365, "symmetry": "B2u", "relative_intensity": null, "raman_active": false, "kinetic_energy": "O 100%", "motion": "bends RuO₄ groups"}, {"frequency_cm-1": 775, "symmetry": "Eu (⊥ c)", "relative_intensity": 100, "raman_active": false, "kinetic_energy": "O 85%", "motion": "stretches Ru–O antisymmetrically"}, {"frequency_cm-1": 800, "symmetry": "A2u (∥ c)", "relative_intensity": 54, "raman_active": false, "kinetic_energy": "O 82%, Ru 17%", "motion": "stretches Ru–O antisymmetrically"}, {"frequency_cm-1": 801, "symmetry": "B1g", "relative_intensity": null, "raman_active": true, "kinetic_energy": "O 85%", "motion": "stretches Ru–O antisymmetrically"}, {"frequency_cm-1": 803, "symmetry": "Eg", "relative_intensity": null, "raman_active": true, "kinetic_energy": "O 86%", "motion": "stretches Ru–O antisymmetrically"}, {"frequency_cm-1": 855, "symmetry": "B2u", "relative_intensity": null, "raman_active": false, "kinetic_energy": "O 100%", "motion": "stretches Ru–O symmetrically"}, {"frequency_cm-1": 884, "symmetry": "A1g", "relative_intensity": null, "raman_active": true, "kinetic_energy": "O 100%", "motion": "stretches Ru–O symmetrically"}]}, "ground_state": {"method": "r²SCAN", "program": "dft", "energy_above_hull_meV_per_atom": 57, "magnetic_order": "antiferromagnetic"}, "notes_on_the_results": {"notes": ["The Born charges, as means over directions and each element's atoms, are 2.97 for Ca, 3.52 for Ru and −1.62 for O. A line's dipole needn't follow from the mean Born charges, since their principal values run from −3.00 to −0.75 for O.", "The remaining notes are on the crystal's structure and ground state.", "Another structure of this formula, one from OQMD in space group Pbcn, lies 53 meV per atom below the crystal.", "Without a U, the gap in r²SCAN of a compound with moments on an open d shell can be several times too narrow.", "The ground state leaves out spin–orbit coupling, which is strong on Ru, and can change or remove the moments, and with them the order and any gap."]}, "run_times": {"this_property": ["r²SCAN finite-difference Γ-point phonons with their ground state (12 atoms, 5×5×5 k-mesh, spin-polarised): 1.9 min on 16 vCPUs (AMD EPYC).", "r²SCAN single point with Berry-phase polarisation, 3 runs (12 atoms, 6×6×6 k-mesh, spin-polarised): 21 to 32 s each on 4 vCPUs (AMD EPYC), summing to 83 s.", "r²SCAN single point with Berry-phase polarisation, 6 runs (12 atoms, 6×6×6 k-mesh, spin-polarised): 16 to 24 s each on 16 vCPUs (AMD EPYC), summing to 1.9 min.", "HSE06 single point (12 atoms, 45 k-points, spin-polarised): 25 s on 16 vCPUs (AMD EPYC).", "HSE06 DFPT permittivity and Born charges with their ground state (12 atoms, 45 k-points, further k-points of its own for the field's response, spin-polarised): 2.2 min on 32 vCPUs (AMD EPYC).", "Together these used 2.4 vCPU-hours."]}}